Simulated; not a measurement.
{"formula": "CrPd5Au2", "space_group": "I4/mmm", "property": "magnetocrystalline anisotropy and orbital moments", "method": {"name": "r²SCAN with spin–orbit coupling, in the projected form, by second variation, summed by tetrahedra", "program": "dft", "known_error": "On 20 ferromagnetic metals in our tests, given their measured structures and orders, it had the measured easy direction for 16 and the anisotropy constant within a factor of two for 10, but another order can reverse its sign. r²SCAN has no unique form for spins that can tilt. On 60 random magnets with small cells, in the DFT code but with smearing, older PAW data and coarser k-meshes, the spin–orbit part in its multicollinear form, which we trust less, differed from the projected form's by a median of 21%, and had the other sign for 6. In the projected form, second variation came within 10% of self-consistent runs for 56 of the 58 of those that had both."}, "notes": ["With so heavy an element, second variation can be a third off a self-consistent result.", "The anisotropy is for 0 K, and includes the dipolar energy. We haven't tested the orbital moments against measurements.", "An element's sites are numbered as they come in the structure.", "The remaining notes are on the crystal's structure and ground state.", "r²SCAN puts the magnetic metals Cr, Fe and Co too low in energy beside many of their compounds, so one that has been made can seem unstable, most of all where that element is among its competing phases.", "r²SCAN can give a metal moments that are too large, or that the real one lacks, and can choose the wrong order."], "values": {"anisotropy_constant_MJ_per_m3": -0.93, "anisotropy_energy_meV_per_magnetic_atom": -0.72, "easy_plane_at_right_angles_to": "c", "direction_is_clear_of_the_k_point_error": true, "field_that_turns_it_out_of_the_plane_T": 5.8, "spin_magnetisation_T": 0.4, "orbital_moments_μB": {"spins along c": {"Cr": 0.022, "Pd1": 0.021, "Pd2": -0.015, "Au": 0.003}, "spins along a": {"Cr": 0.046, "Pd1": 0.02, "Pd2": -0.017, "Au": 0.001}}}, "structure": {"cell": {"a": 5.631, "c": 7.829}, "sites": [["Cr", "2a", 0, 0, 0], ["Pd", "2b", 0, 0, 0.5], ["Pd", "8f", 0.25, 0.25, 0.25], ["Au", "4c", 0, 0.5, 0]], "relaxed_in": "r²SCAN", "starting_structure": "a calculated one from the Alexandria database"}, "ground_state": {"method": "r²SCAN", "program": "dft", "energy_above_hull_meV_per_atom": 11, "magnetic_order": "ferromagnetic"}, "notes_on_the_results": {"notes": ["Spin–orbit coupling is added to the collinear state by second variation. In r²SCAN the spin moments within atomic spheres are Cr 3.64, Pd1 0.17, Au 0.05 μB.", "The spins lie in the plane at right angles to c. Along c they cost 0.72 meV per magnetic atom more, so K = −0.93 MJ/m³, to within about 0.06 from the k-points and how they are summed.", "In meV per magnetic atom, the energy along a less that along c is made of −0.68 from spin–orbit coupling in second variation with smearing, −0.03 from removing the smearing and +0.00 from the dipolar fields between the atoms (without a sample's shape). Half the change in each element's spin–orbit energy is Cr +0.45, Pd −0.05, Au −1.01. That splits what two elements cause together equally between them, and would add up to the first part if second order were exact.", "Orbital moments are means over a site's atoms, projected on orthogonalised (Löwdin) atomic orbitals, in second variation, and positive where parallel to the atom's spin.", "As a magnet it has no easy axis, and so no magnetic hardness.", "The dipolar part is summed over the spin density of the run without spin–orbit coupling. It leaves out each atom's field on itself, taking an atom to be all the points that lie nearest to it.", "In its projected form, r²SCAN sees the spin density only along the direction that is being tested, so a tilt of the spins away from that direction has no exchange field.", "The finest k-mesh has 2,744 points. The directions' energies are summed on it by tetrahedra, which have no smearing but converge more slowly with the k-mesh. The density, the spin and orbital moments and the elements' shares have a Gaussian smearing of 0.1 eV. The PAW data and the cutoff, of 528 eV, are the defaults of the DFT code."]}, "run_times": {"this_property": ["r²SCAN single point (8 atoms, 7×7×7 k-mesh, spin-polarised): 10 s on 4 vCPUs (Intel Xeon).", "NumPy and SciPy, dipolar sum over the spin density: 2 s on 4 vCPUs (Intel Xeon).", "r²SCAN single point with force-theorem magnetic anisotropy, continued from the converged state (8 atoms, 7×7×7 k-mesh, 14×14×14 k-mesh for the non-self-consistent bands, spin-polarised): 2.3 min on 4 vCPUs (Intel Xeon).", "Together these used 10 vCPU-minutes."]}}